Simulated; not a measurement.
{"formula": "Sc8Ru2Zn", "space_group": "Imm2", "property": "orbital make-up of the electronic states", "method": {"name": "r²SCAN, with Löwdin's projections of the states", "program": "our DFT code", "known_error": "In our tests on 61 crystals, our DFT code and VASP agreed within 0.05 eV on a centre and 1 point on a share nine times in ten, but another choice of orbitals often changes a share by 10 to 60% of itself, and typically moves a centre by 0.1 eV, or by 0.3 for an early metal's d and 0.7 for a metal's p."}, "notes": ["Our DFT code projects the states on free atoms' orbitals, made orthogonal by Löwdin's method, and our own script averages over energy, so counts and shares are approximate.", "A shell's centre is the mean energy of the middle 80% of its filled states, over all its element's atoms, and its marks are the means around their 10% and 90% points. Its count includes its share of the bonds, so a formally empty shell has one too.", "In our tests against measurement (in arXiv:1505.05245 and arXiv:2007.11150), r²SCAN put the d states of Zn and Cd 1.6 to 3.2 eV too high.", "Energies are from the Fermi level, and states are counted down to −12 eV, or −17 for Sc 3d and Zn 3d. A shell may have gaps between its marks, so its centre is a mean and needn't be a level. Weight in a distant band can pull a mark far out, and the centre too.", "Densities of states are of both spins, and are converged to about 5%, except beside narrow peaks and in dips. Those at the Fermi level are averaged over about 0.1 eV, so beside a steep edge they take in its tail.", "The rest of the states lies in shells that aren't named, such as most elements' outer s, or in no orbital, as between the atoms. Most metals' empty p shells aren't projected on, so their neighbours' counts and shares take in part of that weight.", "The d shell of Sc is wide enough to take in part of the neighbours' states, so its weight in the filled states and at the Fermi level can be too high."], "structure": {"cell": {"a": 4.845, "b": 14.58, "c": 6.39}, "sites": [["Sc", "2a", 0, 0, 0], ["Sc", "2b", 0, 0.5, 0.2153], ["Sc", "4d", 0, 0.162, 0.6234], ["Sc", "4d", 0, 0.2095, 0.0902], ["Sc", "4d", 0, 0.3879, 0.7694], ["Ru", "4d", 0, 0.3289, 0.394], ["Zn", "2a", 0, 0, 0.4169]], "relaxed_in": "r²SCAN", "starting_structure": "a calculated one from the Alexandria database"}, "values": {"filled_shells": {"Sc 3d": {"electrons_per_atom": 1.9, "centre_eV": -1.42, "lower_mark_eV": -2.9, "upper_mark_eV": -0.3}, "Ru 4d": {"electrons_per_atom": 7.6, "centre_eV": -2.16, "lower_mark_eV": -2.8, "upper_mark_eV": -1.4}, "Zn 3d": {"electrons_per_atom": 9.9, "centre_eV": -7.23, "lower_mark_eV": -7.3, "upper_mark_eV": -7.2}}, "states_at_the_fermi_level_per_eV_per_atom": 0.87, "mean_states_per_eV_per_atom_in_ranges_from_the_fermi_level": {"−1.5 to 0 eV": 0.75, "−0.3 to 0 eV": 0.7, "0 to 0.3 eV": 0.65, "0 to 1.5 eV": 1.09}, "shares_at_the_fermi_level_percent": {"Sc 3d": 69, "Ru 4d": 6, "the rest": 24}, "states_at_the_fermi_level_per_eV_per_atom_of_its_element": {"Sc 3d": 0.83, "Ru 4d": 0.31, "Zn 3d": 0.015}}, "ground_state": {"method": "r²SCAN", "program": "our DFT code", "energy_above_hull_meV_per_atom": 22, "magnetic_order": "none"}, "notes_on_the_results": {"notes": ["Within 1.5 eV of the Fermi level the density of states, per eV and atom and averaged over about 0.1 eV, is highest (1.81) at +1.40 eV. Within 1.5 eV of the Fermi level it is lowest (0.36) at −1.10 eV."]}, "run_times": {"this_property": ["Our DFT code, r²SCAN single point with density of states (11 atoms, 8×8×8 k-mesh, 14×14×14 k-mesh for the density of states): 1.7 min on 16 vCPUs (AMD EPYC)."]}}